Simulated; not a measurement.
{"formula": "CsCoPuSe3", "space_group": "Cmcm", "property": "relaxed structure and formation energy", "method": {"name": "r²SCAN+rVV10", "program": "dft", "known_error": "On compounds of Pa to Cm in our tests, with or without rVV10, it missed over 50 measured formation enthalpies by 0.07 to 0.08 eV per atom and 147 volumes by 2.2% on average."}, "notes": ["A learned potential took the relaxation's first steps, and DFT finished it. No distortion of lower symmetry was looked for, except any that an order of spins or orbitals brings, so the crystal may be unstable against one.", "The values with spin–orbit coupling rest on a further run, with no atom moved and the spins started along c. All the others leave it out. With Pa to Cm we haven't tested the coupling's effect on the formation energy against measurement, and it can differ much between functionals and between programs.", "The hull is built from a list of measured and predicted phases of these elements, in the same method. Most of those were relaxed by a learned potential and then loosely by DFT, which in a few left the potential's cell as it was.", "In our tests the cohesive energies of 22 transition metals missed by 0.4 eV per atom on average, and a compound carries its elements' errors in proportion.", "In our tests the cohesive energies of Th to Cm missed by up to 1 eV per atom.", "The density takes Pu's mass number as 244.", "The states at the Fermi level are averaged over about 0.1 eV.", "A label such as Se1 counts that element's sites, in the structure's order.", "Our list of phases has no other structure of this formula, so none was compared.", "A partly filled 5f shell has several states in r²SCAN, and a calculation can end in one that is up to 0.1 eV per atom above the lowest, with another gap and another ranking of the magnetic orders.", "The moments on plutonium are the spins alone, without the orbital moment, which opposes the spin and is usually as large or larger. The real moments on plutonium, and their order, may be quite different, or they may vanish. With five 5f electrons plutonium's real moment is about 1 μB at most, and with six it is zero, so a larger spin here doesn't mean a larger real moment.", "Plutonium has no stable isotope, so this crystal is radioactive.", "Without a U, r²SCAN+rVV10 can turn an insulating sulfide or selenide with moments into a metal, as r²SCAN did GaV₄S₈ in our tests, though most such metals had no gap in HSE06 either.", "r²SCAN+rVV10 can give a metal moments that are too large, or that the real one lacks, and can choose the wrong order."], "caution": "Some of these results are doubtful; see the notes after them.", "structure": {"cell": {"a": 4.166, "b": 15.722, "c": 10.888}, "sites": [["Cs", "4c", 0, 0.2613, 0.25], ["Co", "4c", 0, 0.5357, 0.25], ["Pu", "4a", 0, 0, 0], ["Se", "4c", 0, 0.9463, 0.25], ["Se", "8f", 0, 0.3814, 0.564]], "relaxed_in": "r²SCAN+rVV10", "before_relaxation": {"source": "a calculated one from the Alexandria database", "space_group": "Cmcm", "cell": {"a": 4.118, "b": 16.134, "c": 10.809}, "sites": [["Cs", "4c", 0, 0.259, 0.25], ["Co", "4c", 0, 0.5308, 0.25], ["Pu", "4a", 0, 0, 0], ["Se", "4c", 0, 0.9464, 0.25], ["Se", "8f", 0, 0.3866, 0.5657]]}}, "values": {"formation_energy_eV_per_atom": -1.338, "energy_above_hull_meV_per_atom": 0, "cohesive_energy_eV_per_atom": 4.27, "band_gap_eV": 0.0, "states_at_fermi_level_per_eV_per_atom": 0.13, "unenhanced_sommerfeld_coefficient_mJ_per_K2_per_mol_of_atoms": 0.31, "density_g_per_cm3": 6.27, "volume_Å3_per_atom": 29.71, "magnetic_order": "antiferromagnetic", "kind_of_order_is_decided_in_this_method": false, "net_moment_μB_per_formula_unit": 0.0, "formation_energy_with_spin_orbit_eV_per_atom": -1.334, "band_gap_with_spin_orbit_eV": 0.0, "states_at_fermi_level_with_spin_orbit_per_eV_per_atom": 0.27, "dimensions_of_bonding": 3, "is_polar": false, "nearest_neighbours_Å": {"Co–Se": 2.41, "Pu–Se": 2.85, "Cs–Se": 3.58}, "neighbours": {"Cs": "8 Se (2 at 3.58, 4 at 3.67 and 2 at 3.91 Å)", "Co": "4 Se (2 at 2.41 and 2 at 2.51 Å) [CoSe₄ tetrahedron, angles 108 to 114°]", "Pu": "6 Se (2 at 2.85 and 4 at 2.88 Å) [PuSe₆ octahedron]", "Se1": "2 Co at 2.51 Å (112° apart), 2 Pu at 2.85 Å and 2 Cs at 3.58 Å", "Se2": "1 Co at 2.41 Å, 2 Pu at 2.88 Å and 3 Cs (2 at 3.67 and 1 at 3.91 Å)"}, "shortest_distances_of_other_pairs_Å": {"Co–Pu": 3.47}, "lowest_mixture_of_other_formulas": [{"formula": "CsPuSe2", "space_group": "P6_3/mmc", "share_of_atoms": 0.667, "formation_energy_eV_per_atom": -1.832, "structure_is_from": "Alexandria"}, {"formula": "Co3Se4", "space_group": "Fd-3m", "share_of_atoms": 0.292, "formation_energy_eV_per_atom": -0.346, "structure_is_from": "the Materials Project"}, {"formula": "Co", "share_of_atoms": 0.042}], "energy_above_that_mixture_meV_per_atom": -16}, "notes_on_the_results": {"notes": ["Through its 4 Se, Co shares edges with 4 Pu, and corners with 2 Co (Co–Se–Co 112°). Through its 6 Se, Pu shares edges with 4 Co and 2 Pu, and corners with 2 Pu (Pu–Se–Pu 146°). That count leaves out Cs.", "The formation energy is relative to bcc Cs, ferromagnetic fcc Co (lower in r²SCAN+rVV10 than its usual form), distorted δ-Pu (not its usual form, antiferromagnetic in r²SCAN+rVV10, unlike the real metal) and trigonal Se.", "The magnetic order is undecided, since the lowest states are too close to rank with confidence.", "It has no gap, as the valence and conduction bands overlap, by at least 0.55 eV. r²SCAN puts the filled 5f levels of plutonium too high and the empty ones too low, which can close a gap.", "With spin–orbit coupling it has no gap, as the valence and conduction bands overlap by at least 0.31 eV. Without it there is none, as they overlap by at least 0.55 eV. The two overlaps come from different k-points, so a change in them needn't all be the coupling's."]}, "run_times": {"relaxation_and_ground_state": ["The learned potential PET-OMat, first guess at the structure, which DFT may not use (12 atoms): 10 s on 4 vCPUs (AMD EPYC).", "r²SCAN+rVV10 single point (12 atoms, 48 k-points, spin-polarised): 84 s on 4 vCPUs (AMD EPYC).", "r²SCAN+rVV10 single point, 14 runs (spin-polarised): from 38 s (12 atoms, 144 k-points, light settings) to 14 min (24 atoms, 72 k-points, light settings) on 16 vCPUs, summing to 57 min.", "r²SCAN+rVV10 single point (24 atoms, 144 k-points, spin-polarised): 29 min on 32 vCPUs (Intel Xeon).", "r²SCAN+rVV10 relaxation, 2 runs (12 atoms, 120 k-points, spin-polarised): 3.1 min (5 steps) and 8.2 min (7 steps) on 16 vCPUs.", "r²SCAN+rVV10 relaxation (24 atoms, 60 k-points, spin-polarised, 5 steps): 24 min on 32 vCPUs (Intel Xeon).", "r²SCAN+rVV10 relaxation, with its SCF unconverged (24 atoms, 60 k-points, spin-polarised): 3.7 min on 16 vCPUs (AMD EPYC).", "r²SCAN+rVV10 single point, with its SCF unconverged (24 atoms, 144 k-points, spin-polarised): 13 min on 16 vCPUs (Intel Xeon).", "r²SCAN+rVV10 single point with band energies, with its SCF unconverged, 2 runs (24 atoms, 144 k-points, spin-polarised): 5.5 min (bands at 8 k-points) and 7.1 min (bands at 84 k-points) on 16 vCPUs (AMD EPYC).", "r²SCAN+rVV10 single point with band energies, 2 runs (24 atoms, 144 k-points, spin-polarised): 24 min (bands at 84 k-points) and 25 min (bands at 8 k-points) on 32 vCPUs (Intel Xeon).", "r²SCAN+rVV10 single point with density of states (24 atoms, 32 k-points, 256-point k-mesh for the density of states, spin-polarised): 11 min on 16 vCPUs (AMD EPYC).", "r²SCAN+rVV10+SOC single point with density of states, with its SCF unconverged (24 atoms, 32 k-points, 256-point k-mesh for the density of states): 41 min on 16 vCPUs (AMD EPYC).", "r²SCAN+rVV10+SOC single point with density of states (24 atoms, 32 k-points, 256-point k-mesh for the density of states): 1.9 h on 32 vCPUs (Intel Xeon).", "r²SCAN+rVV10+SOC single point with band energies, with its SCF unconverged, 2 runs (24 atoms, 32 k-points, bands at 13 k-points): 35 to 84 min each on 16 vCPUs (AMD EPYC).", "r²SCAN+rVV10+SOC single point with band energies (24 atoms, 32 k-points, bands at 13 k-points): 2.0 h on 32 vCPUs (Intel Xeon).", "Together these used 252 vCPU-hours."]}}